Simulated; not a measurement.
{"formula": "Sr6Pd5O15", "space_group": "C2", "property": "point defect", "of": {"defect": "Sr vacancy", "site_is_one_of": [["Sr", "2a", 0, 0, 0], ["Sr", "2b", 0, 0.8209, 0.5], ["Sr", "4c", 0.1719, 0.3314, 0.8392], ["Sr", "4c", 0.1874, 0.4801, 0.3458]]}, "method": {"name": "r²SCAN supercell at one k-point, searched from several starting structures in PBEsol, corrected for its size, and set against HSE06's band edges", "program": "VASP 6.6.1, with our DFT code for the band edges and the permittivity, and pydefect 0.10.1 for the correction"}, "notes": ["Charges from +2 to −4 were calculated, in a supercell of 52 atoms whose images lie 9.5 Å apart. There, at one mean-value k-point, away from Γ, VASP relaxed 28 defect structures with PBEsol, and then, with r²SCAN, the best at each charge that the defect held. A relaxation stops, often at its first step in the second functional, once it is predicted to gain under 4 meV more in the first or 8 meV in the second, and that gain is counted. One that runs out of steps may have up to 50 meV left. The size correction (after Kumagai and Oba) uses a static permittivity of 15 to 20 by axis. Of the four sites that Sr has, only three were calculated.", "The remaining notes are on the crystal's structure and ground state.", "In our tests on compounds of Rh, Ir, Pd, Pt or Au with oxygen or a halogen, the gap in r²SCAN was typically 30 to 50% narrower than HSE06's, which may itself be too wide."], "caution": "Some of these results are doubtful; see the notes after them.", "structure": {"cell": {"a": 10.645, "b": 9.627, "c": 7.097, "beta": 98.26}, "sites": [["Sr", "2a", 0, 0, 0], ["Sr", "2b", 0, 0.8209, 0.5], ["Sr", "4c", 0.1719, 0.3314, 0.8392], ["Sr", "4c", 0.1874, 0.4801, 0.3458], ["Pd", "2a", 0, 0.5992, 0], ["Pd", "4c", 0.0963, 0.1616, 0.403], ["Pd", "4c", 0.2065, 0.6687, 0.7898], ["O", "2b", 0, 0.3206, 0.5], ["O", "4c", 0.0328, 0.5903, 0.7254], ["O", "4c", 0.0791, 0.0869, 0.6609], ["O", "4c", 0.1119, 0.2435, 0.1483], ["O", "4c", 0.1395, 0.8477, 0.8505], ["O", "4c", 0.1875, 0.9988, 0.3027], ["O", "4c", 0.1918, 0.5991, 0.0462], ["O", "4c", 0.2275, 0.7345, 0.5205]], "relaxed_in": "r²SCAN", "starting_structure": "a guess, made by putting other elements into another crystal's structure, and relaxing or resizing it with learned potentials"}, "values": {"stable_charges": null, "transition_levels": null, "formation_energy_with_fermi_level_at_valence_band_top_eV": null, "formation_energy_with_fermi_level_in_mid_gap_eV": null}, "ground_state": {"method": "r²SCAN", "program": "our DFT code", "energy_above_hull_meV_per_atom": 10, "magnetic_order": "none"}, "notes_on_the_results": {"notes": ["The band edges are HSE06's, by our DFT code, 2.5 eV apart. Aligned by the mean electrostatic potential, HSE06's valence-band top lies 0.95 eV below r²SCAN's, and its conduction-band bottom 0.39 eV above r²SCAN's, whose gap is 1.21 eV with the supercell's settings. Unless it is said below, a deep level stays put while those edges move, so its depth changes by that edge's shift.", "The defect's levels aren't settled, since at a charge of +2 and +1 the whole cell rearranged. Started from the same rearrangement, the perfect supercell gains nothing that matters in PBEsol, so the rearrangement is the defect's own, and reaches too far for this cell.", "The study goes on without counting those runs of the defect, so none of the numbers below is settled. As the Fermi level rises through the gap, the defect's charge goes from 0 to −1, then −2, then −3, then −4. (0/−1) isn't settled: at a charge of 0, a further hole may well be held like the one before it, but this method can't show by how much. (−1/−2) isn't settled: at a charge of −1, its hole might trap itself in so polar a crystal, and no distortion that would trap it was calculated. (−2/−3) lies 2.02 eV above the valence-band top and 0.52 eV below the conduction-band bottom. (−3/−4) lies 2.49 eV above the valence-band top and 0.06 eV below the conduction-band bottom. It isn't known whether the defect can turn positive.", "At a charge of −2, its 8 nearest O (at first 2.54 to 2.88 Å away) move by up to 0.3 Å outwards. At a charge of −3, with one unpaired electron and 54% of the atoms' spin on one Pd, its 8 nearest O (at first 2.54 to 2.88 Å away) move by up to 0.2 Å outwards. At a charge of −4, its 8 nearest O (at first 2.54 to 2.88 Å away) move by up to 0.3 Å outwards.", "Formation energy, not settled: 1.23 eV with the Fermi level in mid-gap (3.39 eV or less at the valence-band top and −1.90 eV at the conduction-band bottom), with a chemical potential, counted from the element at 0 K, of −5.97 eV for Sr, in equilibrium with solid Sr₂Pd₃O₈ from Alexandria, solid Sr₇Pd₄O₁₅ (structure by analogy) and solid Sr₃Pd₂O₆ (structure by analogy). By these energies the crystal can't form from O₂ at 1000 K and 1 bar (−1.10 eV for O), so, of the growths that its competing phases allow, the one that needs the least of that gas is taken, whether or not it is the best. Where the energy is below zero, the defect would form until it had moved the Fermi level. These energies put the crystal 10 meV per atom above its competing phases of other formulas, which is within the functional's error, so it is taken as level with them, which narrows the chemical potentials' range or fixes them.", "At a charge of −3 the defect can capture a hole from the valence-band top, which frees 2.02 eV. Its luminescence isn't settled, since its levels aren't, so these numbers are only for information. The atoms then move, by 3.1 amu^½ Å in mass-weighted distance, and give 0.88 eV to phonons, so the emission peaks at 1.15 eV. Of that relaxation, 0.13 eV is the correction for the cell's size, mostly for the ions' polarisation beyond it. The motion and its forces are only those within the cell. By the forces that set off that motion, the phonons' mean energy is 38 meV, and so the Huang–Rhys factor is 23. That makes the band 0.43 eV wide at half its height in the cold, and 0.54 eV at 300 K. The two states' parabolas cross 0.38 eV up, which is the classical barrier to capture without light. Any error in HSE06's gap passes into these energies.", "At a charge of +2 and +1 at least one starting structure didn't settle, or rearranged the whole cell, and is left out. It didn't settle on every site, so a lower one may have been missed. That near the conduction-band bottom, and at so high a charge, (−3/−4) may not lie in the gap at all, given the error of the correction for the cell's size.", "These further numbers aren't settled. A state at a charge of −1 isn't counted, since a carrier might trap itself more deeply. States at a charge of +2 and +1 aren't counted, since the whole cell rearranged. If they are counted, then by r²SCAN's own states, at +2, +1, 0, −1, −2, −3 and −4, (−1/−2) lies 3.50 eV inside the valence band, (+1/−2) lies 0.95 eV above the valence-band top, the metastable (0/−1) lies 1.09 eV above the valence-band top and the uncounted state at a charge of +2 misses being stable by 3.04 eV. A level so far inside a band says little of the defect, since one of its two states is then far from the lowest at its charge. A carrier in a wide orbital is counted from its band edge there, and moves with it from r²SCAN to HSE06. The energy of so spread a hole depends on the cell. At its one k-point, the perfect crystal's highest filled level lies 0.03 eV below the valence-band top."], "on_the_method": {"known_error": "This sort of defect wasn't checked systematically, but donors' levels deeper than 0.1 eV were 0.4 eV from measured ones on average, and anion vacancies' 0.6 eV; formation energies were 0.5 eV off for Schottky and Frenkel pairs, nearly all in halides, and a like calculation of neutral oxygen vacancies was 0.8 eV off."}}, "run_times": {"this_property": ["Our DFT code, r²SCAN single point (26 atoms, 30 k-points): 36 s on 4 vCPUs (Intel Xeon).", "Our DFT code, HSE06 single point with band energies (26 atoms, 50 k-points, bands at 1 k-point): 5.1 min on 16 vCPUs (Intel Xeon).", "Our DFT code, r²SCAN single point with band energies (26 atoms, 54 k-points, bands at 4 k-points): 18 s on 16 vCPUs (Intel Xeon).", "Our DFT code, r²SCAN DFPT Γ-point phonons, permittivity and Born charges with their ground state (26 atoms, 75 k-points, further k-points of its own for the field's response): 4.2 min on 16 vCPUs (Intel Xeon).", "pydefect, finite-size charge corrections, 33 runs: 2 to 3 s each on 4 vCPUs, summing to 72 s.", "Its runs, timed or not, include those on the perfect crystal, and any on an element, but not those behind its hull of competing phases."]}}